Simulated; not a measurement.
{"material": "Pd₃Pb on GaN(10-10)", "family": "contacts to nitride semiconductors", "design": {"semiconductor": "GaN", "face": "(10-10)", "contact": "Pd3Pb"}, "name": "Pd₃Pb on GaN(10-10)", "semiconductor": "GaN", "semiconductor_face": "(10-10)", "contact": "Pd3Pb", "contact_structure": "relaxed from COD 1538795", "contact_space_group": "Pm-3m", "spin": "none, so any magnetic order is left out", "terminating_element": null, "segregated_element": null, "method": "Periodic cells of alternating semiconductor and contact, each with two interfaces and its own orientation of the contact, which takes the strain. The learned potential PET-MAD chose each cell's endings and arrangement. Our DFT code then relaxed all but the semiconductor's middle in r²SCAN (PAW, 480 eV). A barrier joins r²SCAN's Fermi level to the bulk's HSE06 band edges through the electrostatic potential in that middle, with spin–orbit coupling in the valence edge. It and the interface energy are means of the cell's two interfaces. The interface energy is against the bulk semiconductor and the strained contact, whose strain energy is the learned potential's, at the chemical potentials given, which are in the middle of any range that is left free, and against the pure element for any added atoms. That with no reservoir has each cell at the potentials that favour it least, of those that the two crystals allow. A relaxation has settled once its forces are under 0.12 eV/Å and the next step promises under 0.03 eV, or once they are under 0.35 eV/Å and two steps have gained under 0.03 eV.", "check_against_measurements": {"summary": "This method failed its comparison with measurements on such contacts. Against published electron barriers of 13 contacts on GaN and AlN, it was 1.16 eV off (root mean square), though studies of n-type and p-type layers differ by more than that among themselves. Within one study, the difference between two contacts was 1.00 eV off, which is worse than the 0.42 eV of predicting none. AlGaN₂, BN, most compounds and interface energies are unchecked. That comparison came before the search was made to favour stoichiometric faces, and a rerun of most of its cases was still worse than predicting none. The calculated gaps of GaN and AlN are 3.15 and 5.61 eV, against a measured 3.43 (Liu et al., MRS Proceedings) and 6.02 (Physical Review B 82, 075208, 2010). So these values are this method's, and aren't known to be a real contact's.", "properties": {}}, "notes": ["with one cell, the barrier is that of the arrangement found, and another search could give a different one", "every interface is clean and at 0 K; the search lets the outer 3 to 4 Å of each crystal mix, which for a reactive metal can take up most or all of the contact, as that may be only 11 Å thick", "the search is short and can miss the lowest arrangement, and the barriers have no image lowering or band bending", "the k-mesh is shifted to leave out the zone's centre, so states at a band's very edge aren't sampled; a negative barrier means that the Fermi level lies in the band, and its size is rough", "VASP supplied the band edges' small steps from the k-mesh to the true extrema, and the spin–orbit shift", "in choosing the cells, any more or less N than a stoichiometric face has was priced at whichever end of the semiconductor's range of chemical potentials favours it least"], "electron_barrier_eV": 1.69, "hole_barrier_eV": 1.46, "hse06_band_gap_eV": 3.15, "interface_energy_J_per_m2": 1.81, "interface_energy_with_no_reservoir_J_per_m2": 2.02, "values_are": "means over the cells", "cells_without_a_result": 0, "barrier_standard_error_eV": 0.27, "barrier_standard_error_is": "from the 0.27 eV by which such a contact's cells usually scatter", "chemical_potentials_against_the_elements_eV": {"Ga": -0.65, "N": -0.65, "Pd": -0.22, "Pb": -0.65}, "cells": [{"contact_face": "(100)", "contact_strains_percent": [6.4, -6.1], "area_angstrom2": 66.2, "formula": "Ga64N64Pb12Pd44", "electron_barrier_eV": 1.69, "hole_barrier_eV": 1.46, "interface_energy_J_per_m2": 1.81, "k_mesh": [4, 4, 1], "largest_force_eV_per_angstrom": 0.06, "relaxation_settled": true, "thickest_mixed_layer_angstrom": 0.0, "contact_atoms": 56, "contact_atoms_over_3.6_angstrom_from_the_semiconductors": 40, "structure_from_the_learned_potential": {"lattice_angstrom": [[3.188, 5.194, 0.0], [-9.565, 5.194, 0.0], [0.787, -1.298, 36.45]], "species": ["Pb", "Pb", "Pb", "Pd", "Pd", "Pb", "Pd", "Pd", "Pd", "Pd", "Pd", "Pd", "Pd", "Pd", "Pd", "Pd", "Ga", "Ga", "Ga", "Ga", "N", "N", "N", "N", "Ga", "Ga", "N", "N", "N", "Ga", "Ga", "N", "Ga", "Ga", "Ga", "Ga", "N", "N", "N", "N", "N", "N", "N", "N", "Ga", "Ga", "Ga", "Ga", "Ga", "N", "Ga", "N", "Ga", "N", "Ga", "N", "Ga", "N", "Ga", "N", "Ga", "N", "Ga", "N", "Ga", "N", "Ga", "N", "Ga", "N", "Ga", "N", "Ga", "N", "Ga", "N", "Ga", "N", "Ga", "N", "Ga", "N", "Ga", "N", "Ga", "N", "Ga", "N", "Ga", "N", "Ga", "N", "Ga", "N", "Ga", "N", "Ga", "N", "Ga", "N", "Ga", "N", "Ga", "N", "Ga", "N", "Ga", "N", "Ga", "N", "Ga", "N", "Ga", "Ga", "Ga", "Ga", "N", "N", "N", "N", "N", "N", "N", "N", "Ga", "Ga", "Ga", "Ga", "N", "Ga", "Ga", "N", "N", "N", "Ga", "Ga", "N", "N", "N", "N", "Ga", "Ga", "Ga", "Ga", "Pd", "Pd", "Pd", "Pd", "Pd", "Pd", "Pd", "Pd", "Pd", "Pd", "Pb", "Pd", "Pb", "Pd", "Pb", "Pb", "Pd", "Pd", "Pd", "Pd", "Pd", "Pd", "Pd", "Pd", "Pb", "Pb", "Pb", "Pb", "Pd", "Pd", "Pd", "Pd", "Pd", "Pd", "Pd", "Pd", "Pd", "Pd", "Pd", "Pd"], "cartesian_positions_angstrom": [[-6.325, 7.972, -14.145], [-0.716, 1.516, -14.139], [-1.49, 5.43, -14.135], [-3.117, 2.815, -14.218], [-3.867, 6.753, -14.206], [-5.522, 4.048, -14.088], [-7.878, 5.433, -14.144], [0.823, 4.027, -14.112], [-6.626, 10.0, -12.231], [-3.422, 4.803, -12.224], [-5.916, 5.965, -12.184], [0.478, 6.085, -12.178], [-1.107, 3.37, -12.096], [-4.437, 8.378, -12.07], [-1.938, 7.314, -11.932], [-8.241, 7.283, -11.926], [-7.991, 5.274, -10.154], [-1.624, 5.252, -10.099], [1.574, 5.135, -10.088], [-4.784, 5.151, -10.068], [-4.778, 3.214, -10.083], [1.59, 3.2, -10.084], [-1.584, 3.319, -10.039], [-4.768, 8.535, -10.015], [-3.17, 2.604, -9.238], [-6.358, 7.802, -9.232], [-6.372, 5.854, -9.198], [-0.001, 5.85, -9.199], [-0.039, 0.652, -9.186], [-0.016, 2.599, -9.192], [-3.195, 7.809, -9.187], [-3.218, 5.857, -9.164], [-6.378, 10.376, -7.35], [-6.383, 5.192, -7.347], [-0.004, 5.188, -7.344], [-3.19, 5.182, -7.333], [-3.184, 3.23, -7.361], [-6.375, 8.425, -7.359], [0.0, 3.238, -7.341], [-3.186, 8.436, -7.334], [-7.976, 5.836, -6.44], [-1.595, 5.835, -6.435], [1.592, 5.832, -6.437], [-4.787, 5.834, -6.433], [-7.967, 7.792, -6.441], [-1.588, 7.793, -6.439], [-4.784, 7.792, -6.436], [-1.595, 2.596, -6.437], [-1.593, 5.194, -4.595], [-1.595, 3.238, -4.596], [1.594, 5.193, -4.598], [1.595, 3.237, -4.597], [-4.784, 5.193, -4.596], [-4.781, 3.237, -4.596], [-7.971, 5.195, -4.598], [-4.784, 8.433, -4.595], [-3.188, 2.599, -3.682], [0.0, 5.836, -3.682], [0.0, 2.599, -3.682], [0.0, 0.642, -3.682], [-3.188, 7.792, -3.682], [-3.188, 5.836, -3.682], [-6.377, 7.792, -3.682], [-6.377, 5.836, -3.682], [0.0, 5.196, -1.841], [0.0, 3.239, -1.841], [0.0, 0.002, -1.841], [-6.377, 8.433, -1.841], [-3.188, 5.196, -1.841], [-3.188, 3.239, -1.841], [-6.377, 5.196, -1.841], [-3.188, 8.433, -1.841], [-1.594, 2.599, -0.92], [1.594, 5.836, -0.92], [1.594, 2.599, -0.92], [-7.971, 5.836, -0.92], [-4.783, 2.599, -0.92], [-1.594, 5.836, -0.92], [-4.783, 7.792, -0.92], [-4.783, 5.836, -0.92], [1.594, 5.196, 0.92], [1.594, 3.239, 0.92], [-7.971, 5.196, 0.92], [-4.783, 8.433, 0.92], [-1.594, 5.196, 0.92], [-1.594, 3.239, 0.92], [-4.783, 5.196, 0.92], [-4.783, 3.239, 0.92], [0.0, 2.599, 1.841], [0.0, 0.642, 1.841], [-6.377, 7.792, 1.841], [-6.377, 5.836, 1.841], [-3.188, 2.599, 1.841], [0.0, 5.836, 1.841], [-3.188, 7.792, 1.841], [-3.188, 5.836, 1.841], [0.0, 0.002, 3.682], [-6.377, 8.433, 3.682], [-6.377, 5.196, 3.682], [-3.188, 8.433, 3.682], [0.0, 5.196, 3.682], [0.0, 3.239, 3.682], [-3.188, 5.196, 3.682], [-3.188, 3.239, 3.682], [1.594, 2.6, 4.598], [-7.972, 5.838, 4.595], [-4.783, 7.793, 4.596], [-4.781, 5.836, 4.596], [-1.594, 2.598, 4.598], [1.595, 5.836, 4.597], [-4.782, 2.599, 4.596], [-1.595, 5.837, 4.595], [-1.595, 5.199, 6.437], [-7.972, 5.201, 6.437], [-4.777, 5.202, 6.44], [1.598, 5.202, 6.441], [-4.786, 8.438, 6.433], [-4.782, 3.246, 6.435], [-1.595, 3.242, 6.437], [1.591, 3.246, 6.439], [-6.374, 5.848, 7.334], [0.0, 5.844, 7.34], [0.002, 0.643, 7.359], [-3.184, 5.836, 7.36], [-3.189, 7.788, 7.334], [-3.191, 2.601, 7.344], [-6.382, 7.798, 7.347], [0.001, 2.594, 7.35], [-3.216, 8.467, 9.163], [-6.383, 5.225, 9.188], [-0.016, 5.21, 9.192], [-0.036, 3.262, 9.186], [-3.186, 3.267, 9.197], [-6.37, 8.464, 9.197], [-6.356, 10.411, 9.232], [-3.169, 5.214, 9.238], [-7.955, 5.954, 10.016], [-1.583, 5.935, 10.037], [1.591, 5.811, 10.083], [-4.776, 5.822, 10.084], [-4.781, 7.761, 10.066], [-1.612, 2.553, 10.085], [-1.621, 7.867, 10.098], [1.577, 2.693, 10.154], [1.321, 4.704, 11.926], [-5.134, 4.719, 11.93], [-7.627, 5.803, 12.072], [-1.126, 5.958, 12.096], [-2.719, 3.491, 12.174], [-5.92, 8.575, 12.179], [-3.432, 7.397, 12.222], [-0.257, 2.219, 12.231], [-2.374, 1.436, 14.112], [1.685, 2.84, 14.141], [-5.527, 6.651, 14.082], [-7.062, 4.161, 14.198], [-4.688, 2.836, 14.128], [-3.124, 5.411, 14.221], [-0.72, 4.118, 14.138], [0.046, 0.186, 14.142], [-2.723, 3.436, 16.185], [1.269, 4.749, 16.192], [-7.498, 6.078, 16.187], [-3.51, 7.368, 16.188], [-5.102, 4.777, 16.214], [-1.123, 6.059, 16.195], [-0.337, 2.154, 16.155], [-5.9, 8.637, 16.171], [-4.709, 2.815, 18.219], [-0.732, 4.098, 18.216], [0.071, 0.206, 18.217], [-5.501, 6.713, 18.237], [-3.116, 5.409, 18.228], [-2.312, 1.503, 18.226], [1.664, 2.805, 18.219], [-7.11, 4.111, 18.222], [-2.718, 3.465, 20.257], [1.259, 4.73, 20.264], [-7.502, 6.047, 20.253], [-3.513, 7.378, 20.258], [-5.106, 4.742, 20.277], [-1.117, 6.07, 20.236], [-0.328, 2.16, 20.257], [-5.919, 8.648, 20.293]]}, "structure_relaxed_in_r2scan": {"lattice_angstrom": [[3.188, 5.194, 0.0], [-9.565, 5.194, 0.0], [0.783, -1.307, 36.407]], "species": ["Pb", "Pb", "Pb", "Pd", "Pd", "Pb", "Pd", "Pd", "Pd", "Pd", "Pd", "Pd", "Pd", "Pd", "Pd", "Pd", "Ga", "Ga", "Ga", "Ga", "N", "N", "N", "N", "Ga", "Ga", "N", "N", "N", "Ga", "Ga", "N", "Ga", "Ga", "Ga", "Ga", "N", "N", "N", "N", "N", "N", "N", "N", "Ga", "Ga", "Ga", "Ga", "Ga", "N", "Ga", "N", "Ga", "N", "Ga", "N", "Ga", "N", "Ga", "N", "Ga", "N", "Ga", "N", "Ga", "N", "Ga", "N", "Ga", "N", "Ga", "N", "Ga", "N", "Ga", "N", "Ga", "N", "Ga", "N", "Ga", "N", "Ga", "N", "Ga", "N", "Ga", "N", "Ga", "N", "Ga", "N", "Ga", "N", "Ga", "N", "Ga", "N", "Ga", "N", "Ga", "N", "Ga", "N", "Ga", "N", "Ga", "N", "Ga", "N", "Ga", "N", "Ga", "Ga", "Ga", "Ga", "N", "N", "N", "N", "N", "N", "N", "N", "Ga", "Ga", "Ga", "Ga", "N", "Ga", "Ga", "N", "N", "N", "Ga", "Ga", "N", "N", "N", "N", "Ga", "Ga", "Ga", "Ga", "Pd", "Pd", "Pd", "Pd", "Pd", "Pd", "Pd", "Pd", "Pd", "Pd", "Pb", "Pd", "Pb", "Pd", "Pb", "Pb", "Pd", "Pd", "Pd", "Pd", "Pd", "Pd", "Pd", "Pd", "Pb", "Pb", "Pb", "Pb", "Pd", "Pd", "Pd", "Pd", "Pd", "Pd", "Pd", "Pd", "Pd", "Pd", "Pd", "Pd"], "cartesian_positions_angstrom": [[-6.318, 7.977, -14.136], [-0.724, 1.539, -14.119], [-1.47, 5.469, -14.133], [-3.126, 2.83, -14.202], [-3.863, 6.753, -14.184], [-5.54, 4.038, -14.083], [-7.879, 5.487, -14.138], [0.837, 4.062, -14.115], [-6.594, 10.01, -12.228], [-3.416, 4.819, -12.227], [-5.94, 5.909, -12.184], [0.503, 6.112, -12.17], [-1.068, 3.428, -12.087], [-4.475, 8.295, -12.026], [-1.973, 7.285, -11.885], [-8.197, 7.32, -11.916], [-7.982, 5.28, -10.177], [-1.63, 5.255, -10.115], [1.579, 5.131, -10.098], [-4.783, 5.156, -10.084], [-4.777, 3.217, -10.074], [1.59, 3.205, -10.063], [-1.591, 3.33, -10.033], [-4.772, 8.555, -9.986], [-3.172, 2.608, -9.235], [-6.358, 7.8, -9.22], [-6.371, 5.854, -9.189], [-0.002, 5.852, -9.204], [-0.032, 0.653, -9.191], [-0.025, 2.599, -9.204], [-3.198, 7.811, -9.188], [-3.218, 5.859, -9.158], [-6.376, 10.375, -7.356], [-6.382, 5.19, -7.349], [-0.003, 5.186, -7.351], [-3.191, 5.18, -7.334], [-3.186, 3.23, -7.355], [-6.375, 8.426, -7.348], [-0.001, 3.237, -7.344], [-3.186, 8.436, -7.33], [-7.976, 5.835, -6.439], [-1.593, 5.833, -6.436], [1.592, 5.831, -6.441], [-4.787, 5.833, -6.431], [-7.97, 7.79, -6.441], [-1.589, 7.79, -6.438], [-4.784, 7.789, -6.433], [-1.596, 2.594, -6.438], [-1.593, 5.193, -4.596], [-1.595, 3.238, -4.596], [1.594, 5.193, -4.6], [1.594, 3.238, -4.596], [-4.784, 5.192, -4.595], [-4.781, 3.237, -4.595], [-7.972, 5.195, -4.599], [-4.783, 8.434, -4.592], [-3.188, 2.599, -3.682], [0.0, 5.836, -3.682], [0.0, 2.599, -3.682], [0.0, 0.642, -3.682], [-3.188, 7.792, -3.682], [-3.188, 5.836, -3.682], [-6.377, 7.792, -3.682], [-6.377, 5.836, -3.682], [0.0, 5.196, -1.841], [0.0, 3.239, -1.841], [0.0, 0.002, -1.841], [-6.377, 8.433, -1.841], [-3.188, 5.196, -1.841], [-3.188, 3.239, -1.841], [-6.377, 5.196, -1.841], [-3.188, 8.433, -1.841], [-1.594, 2.599, -0.92], [1.594, 5.836, -0.92], [1.594, 2.599, -0.92], [-7.971, 5.836, -0.92], [-4.783, 2.599, -0.92], [-1.594, 5.836, -0.92], [-4.783, 7.792, -0.92], [-4.783, 5.836, -0.92], [1.594, 5.196, 0.92], [1.594, 3.239, 0.92], [-7.971, 5.196, 0.92], [-4.783, 8.433, 0.92], [-1.594, 5.196, 0.92], [-1.594, 3.239, 0.92], [-4.783, 5.196, 0.92], [-4.783, 3.239, 0.92], [0.0, 2.599, 1.841], [0.0, 0.642, 1.841], [-6.377, 7.792, 1.841], [-6.377, 5.836, 1.841], [-3.188, 2.599, 1.841], [0.0, 5.836, 1.841], [-3.188, 7.792, 1.841], [-3.188, 5.836, 1.841], [0.0, 0.002, 3.682], [-6.377, 8.433, 3.682], [-6.377, 5.196, 3.682], [-3.188, 8.433, 3.682], [0.0, 5.196, 3.682], [0.0, 3.239, 3.682], [-3.188, 5.196, 3.682], [-3.188, 3.239, 3.682], [1.594, 2.599, 4.6], [-7.972, 5.838, 4.592], [-4.784, 7.79, 4.596], [-4.781, 5.835, 4.595], [-1.594, 2.597, 4.601], [1.594, 5.836, 4.597], [-4.782, 2.597, 4.597], [-1.595, 5.836, 4.596], [-1.597, 5.194, 6.439], [-7.973, 5.196, 6.434], [-4.779, 5.196, 6.44], [1.595, 5.197, 6.442], [-4.788, 8.433, 6.432], [-4.782, 3.24, 6.438], [-1.597, 3.238, 6.442], [1.589, 3.241, 6.441], [-6.375, 5.842, 7.332], [-0.002, 5.838, 7.346], [0.001, 0.639, 7.349], [-3.187, 5.831, 7.357], [-3.192, 7.781, 7.336], [-3.192, 2.593, 7.353], [-6.383, 7.79, 7.351], [-0.0, 2.588, 7.358], [-3.22, 8.46, 9.16], [-6.389, 5.22, 9.191], [-0.026, 5.202, 9.207], [-0.033, 3.256, 9.193], [-3.192, 3.261, 9.205], [-6.373, 8.456, 9.191], [-6.359, 10.403, 9.223], [-3.174, 5.211, 9.237], [-7.962, 5.961, 9.992], [-1.593, 5.933, 10.036], [1.589, 5.808, 10.066], [-4.779, 5.819, 10.077], [-4.785, 7.757, 10.086], [-1.612, 2.541, 10.1], [-1.631, 7.859, 10.12], [1.582, 2.688, 10.181], [1.366, 4.723, 11.918], [-5.162, 4.688, 11.889], [-7.666, 5.706, 12.033], [-1.072, 6.017, 12.091], [-2.69, 3.512, 12.178], [-5.938, 8.51, 12.19], [-3.417, 7.416, 12.229], [-0.224, 2.217, 12.23], [-2.364, 1.459, 14.122], [1.679, 2.878, 14.141], [-5.546, 6.633, 14.091], [-7.056, 4.155, 14.195], [-4.666, 2.87, 14.14], [-3.131, 5.432, 14.209], [-0.729, 4.132, 14.126], [0.051, 0.18, 14.143], [-2.711, 3.464, 16.177], [1.274, 4.762, 16.181], [-7.501, 6.077, 16.168], [-3.505, 7.371, 16.18], [-5.096, 4.785, 16.219], [-1.117, 6.067, 16.176], [-0.333, 2.161, 16.125], [-5.9, 8.628, 16.152], [-4.706, 2.821, 18.205], [-0.732, 4.099, 18.198], [0.07, 0.211, 18.203], [-5.501, 6.722, 18.228], [-3.116, 5.421, 18.237], [-2.308, 1.52, 18.195], [1.666, 2.811, 18.195], [-7.112, 4.115, 18.212], [-2.712, 3.464, 20.245], [1.268, 4.749, 20.232], [-7.494, 6.069, 20.228], [-3.515, 7.382, 20.259], [-5.107, 4.732, 20.268], [-1.118, 6.067, 20.206], [-0.322, 2.166, 20.245], [-5.913, 8.662, 20.281]]}}], "notes_on_the_results": {"notes": ["the search could add or remove atoms at the chemical potentials given, as if from a reservoir, and the interface energy includes what that gained; had the two crystals been their only source, with pure elements left over, the same cells would give 2.02 J/m², or less if those elements reacted in turn"]}, "run_times": ["structure search with the learned potential PET-MAD (184 atoms): 745 s on 16 vCPUs (AMD EPYC).", "r²SCAN relaxation in our DFT code (184 atoms): 208 s on 16 vCPUs (Intel Xeon).", "r²SCAN single point in our DFT code (184 atoms): 3,023 s on 16 vCPUs (Intel Xeon)."]}